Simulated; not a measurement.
{"formula": "Mg3BiN", "space_group": "Pm-3m", "property": "point defect", "of": {"defect": "interstitial N"}, "method": {"name": "HSE06 supercell at one k-point, with the atoms held where r²SCAN left them after a search in PBEsol, and corrected for its size", "program": "VASP 6.6.1, with our DFT code for the band gap and the permittivities, and pydefect 0.10.1 for the correction"}, "notes": ["Each charge's spin was chosen at a k-point that splits degenerate levels, and in PBEsol unless another came close there, so a higher one may be the true one. Only its likeliest places were calculated, so a lower one may have been missed. Only the nearest neighbours are listed, so longer bonds may be left out.", "The remaining notes are on the crystal's structure and ground state.", "Without spin–orbit coupling, the gap in r²SCAN of a compound of Pb, Bi or Po can be far wider than the real one, as it is in PbTe and Bi₂Te₃.", "With spin–orbit coupling a gap in r²SCAN is usually too narrow, so it needn't be nearer the real one than the gap without."], "caution": "Some of these results are doubtful; see the notes after them.", "structure": {"cell": {"a": 4.396}, "sites": [["Mg", "3c", 0, 0.5, 0.5], ["Bi", "1a", 0, 0, 0], ["N", "1b", 0.5, 0.5, 0.5]], "relaxed_in": "r²SCAN", "starting_structure": "a calculated one from the Open Quantum Materials Database"}, "values": {"host_band_gap_eV": 1.26, "stable_charges": [0, -1], "transition_levels": [{"charges": "0/-1", "above_valence_band_eV": 0.4, "below_conduction_band_eV": 0.86}]}, "ground_state": {"method": "r²SCAN", "program": "our DFT code", "energy_above_hull_meV_per_atom": 0, "magnetic_order": "none"}, "notes_on_the_results": {"notes": ["Charges from +3 to −3 were calculated, in a supercell of 50 atoms whose images lie 9.8 Å apart. There, at one mean-value k-point, away from Γ, VASP relaxed 22 defect structures with PBEsol, and then, with r²SCAN, the best at each charge that the defect held. A relaxation stops, often at its first step in the second functional, once it is predicted to gain under 4 meV more in the first or 8 meV in the second, and that gain is counted. One that runs out of steps may have up to 50 meV left. The size correction (after Kumagai and Oba) uses a static permittivity of 27.", "VASP then ran HSE06 on four of the defect's structures and on the perfect cell, with the atoms held. Those are the states that were stable in r²SCAN or might become so, and the hybrid hasn't tested any other charge. The valence-band top is the perfect cell's highest level, moved by r²SCAN's step from its k-point to the true top, and the gap of 1.3 eV is HSE06's by our DFT code. These values leave out spin–orbit coupling, which narrows the ground state's gap by 0.41 eV.", "As the Fermi level rises through the gap, the defect's charge goes from 0 to −1. (0/−1) lies 0.40 eV above the valence-band top and 0.86 eV below the conduction-band bottom. No positive state was found to be stable in the gap (though the crossing (+1/0) lies only 0.04 eV inside the valence band).", "Counting from the valence-band top, the study from r²SCAN's energies, in the same gap, has (0/−1) at 0.48 eV.", "At a charge of −1, it has 4 Mg at 2.07 Å and 2 Bi at 2.43 to 2.46 Å. At a charge of 0, with one unpaired electron and 48% of the atoms' spin on two Bi, it has 4 Mg at 2.08 Å and 2 Bi at 2.42 Å.", "At a charge of +1, HSE06 leaves a force of 1.6 eV/Å, net of any in the perfect cell, on an atom of a localised state that misses being stable by 0.04 eV, so that state might gain up to some tenths of an eV by relaxing."], "on_the_method": {"known_error": "This sort of defect wasn't checked systematically, but donors' levels deeper than 0.1 eV were 0.3 eV from measured ones on average, and anion vacancies' 0.5 eV."}}, "run_times": {"this_property": ["Our DFT code, r²SCAN single point (5 atoms, 108 k-points): 5 s on 4 vCPUs (AMD EPYC).", "Our DFT code, HSE06 single point with band energies (5 atoms, 256 k-points, bands at 3 k-points): 24 s on 16 vCPUs (Intel Xeon).", "Our DFT code, r²SCAN single point with band energies (5 atoms, 256 k-points, bands at 4 k-points): 8 s on 4 vCPUs (Intel Xeon).", "Our DFT code, r²SCAN DFPT Γ-point phonons, permittivity and Born charges with their ground state (5 atoms, 256 k-points, 2,048-point k-mesh for the density and further k-points of its own for the field's response): 2.0 min on 4 vCPUs (Intel Xeon).", "pydefect, finite-size charge corrections, 29 runs: 1 to 3 s each on 4 vCPUs, summing to 58 s.", "Its runs, timed or not, include those on the perfect crystal, and the semilocal search for the defect's structures."]}}